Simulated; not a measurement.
{"material": "amorphous Si₈₅B₁₅ oxynitride with 50% N", "nominal_atomic_percent": {"B": 5.91, "N": 30.31, "O": 30.31, "Si": 33.46}, "how_its_cells_were_made": "The learned potential PET-MAD-S 1.6 cooled 6 melts of about 100 atoms (starting temperature 3900 to 4400 K) at 110 to 120 K/ps, with its pressure corrected to DFT's, to 45% of their starting temperature, and then to 300 K in a few ps. VASP, in r²SCAN+rVV10 without spin, then relaxed each glass's atoms and volume at 0 K. Springs kept the hot anions from pairing. So fast a quench leaves more disorder than a real glass has, and the composition may really crystallise or unmix.", "cell": "Number 2 of 6. One cell's values scatter about the glass's.", "atoms_in_the_cell": {"B": 6, "N": 30, "O": 30, "Si": 33}, "structure": {"method": "A learned potential's quench, last relaxed in r²SCAN+rVV10 by our DFT code.", "cubic_cell_side_angstrom": 10.523, "positions_angstrom": {"B": [[1.72, 7.86, 6.9], [1.0, 5.89, 10.26], [8.19, 0.75, 1.44], [2.53, 4.97, 3.27], [7.76, 9.26, 7.81], [3.23, 2.46, 2.72]], "N": [[10.48, 2.59, 3.84], [2.33, 5.81, 9.69], [1.85, 3.55, 5.46], [0.08, 1.64, 6.5], [0.85, 8.05, 2.91], [2.45, 6.65, 7.04], [8.57, 1.69, 2.48], [0.51, 1.68, 0.95], [3.99, 8.19, 9.64], [3.24, 7.26, 1.61], [2.99, 3.79, 2.7], [5.53, 6.12, 3.31], [8.9, 0.35, 5.22], [7.46, 8.69, 6.48], [4.9, 5.87, 0.57], [2.0, 8.35, 5.55], [3.55, 1.56, 3.93], [6.87, 9.37, 8.95], [8.42, 1.0, 10.52], [9.13, 9.94, 7.88], [7.68, 4.26, 3.28], [1.04, 5.21, 3.21], [3.12, 5.72, 4.49], [3.38, 1.34, 1.6], [6.53, 1.91, 4.52], [7.48, 10.05, 1.44], [7.23, 5.91, 5.63], [1.21, 3.97, 7.95], [3.77, 4.48, 7.25], [0.64, 0.34, 9.46]], "O": [[5.16, 3.1, 0.56], [0.81, 10.47, 4.22], [0.95, 8.47, 7.89], [1.89, 9.65, 0.86], [4.82, 7.59, 5.54], [5.57, 0.57, 10.47], [7.68, 1.45, 7.32], [10.38, 5.37, 9.69], [7.46, 8.85, 3.85], [3.07, 1.22, 9.79], [9.16, 6.27, 2.29], [5.08, 1.41, 6.3], [3.04, 9.43, 3.13], [8.96, 4.73, 7.62], [9.94, 5.0, 5.24], [5.83, 8.15, 1.77], [4.81, 2.26, 8.58], [6.32, 3.61, 6.89], [9.69, 3.88, 1.49], [0.78, 6.64, 0.84], [2.64, 1.54, 7.17], [5.86, 4.6, 9.09], [8.26, 3.19, 5.51], [9.83, 8.41, 5.06], [4.68, 3.66, 4.94], [7.36, 4.78, 0.68], [5.42, 10.37, 3.08], [5.73, 7.35, 7.83], [9.74, 2.75, 9.12], [4.5, 10.05, 7.86]], "Si": [[8.41, 9.21, 5.11], [3.59, 6.83, 10.45], [7.07, 10.43, 10.3], [8.56, 4.8, 6.07], [2.24, 8.55, 2.01], [10.18, 4.21, 8.59], [7.84, 2.62, 3.75], [4.86, 2.07, 4.78], [6.54, 9.3, 2.59], [3.88, 0.25, 2.9], [0.28, 6.5, 2.39], [9.98, 1.47, 10.08], [8.45, 4.86, 1.85], [3.23, 7.08, 5.48], [0.78, 8.82, 4.43], [4.12, 1.06, 7.65], [2.43, 5.26, 8.06], [5.14, 3.78, 7.96], [0.57, 4.14, 4.44], [9.11, 0.82, 6.86], [1.47, 2.64, 6.86], [6.69, 5.43, 4.07], [5.17, 8.7, 8.66], [10.12, 2.46, 2.15], [4.42, 1.69, 0.17], [6.9, 2.29, 6.18], [0.15, 9.7, 8.44], [3.36, 4.38, 5.53], [1.87, 0.68, 0.34], [5.81, 4.57, 0.17], [10.41, 1.13, 4.81], [4.9, 6.82, 1.98], [6.28, 7.37, 6.32]]}}, "density": {"method": "The volume that VASP's r²SCAN+rVV10 gave after the learned potential's quench.", "known_error": "It was 4% from the measured density (root mean square) in 45 oxide glasses and dense films.", "g_per_cm3": 2.7}, "thermal_conductivity": {"method": "Calculated by the harmonic theory of Allen and Feldman, in r²SCAN+rVV10 without spin, by our plane-wave PAW DFT code. That relaxed the cell's atoms again at its volume, to 0.003 eV/Å, and found its force constants by perturbation theory, at 500 eV and Γ. They were interpolated to 4×4×4 wavevectors, with the long-ranged forces of the Born charges. A mode's diffusivity sums its couplings to the others by the heat flux, and we gave that sum's delta function a Gaussian's standard deviation of 1.8 meV, which is four spacings of the lower half of the modes. The modes have Bose–Einstein statistics, and the structure is frozen at every temperature. Anharmonicity, the long free paths of sound waves, any electrons' heat and a film's interfaces are left out.", "known_error": "It usually reads low, and it failed its check on films. For about 55 bulk oxide glasses at room temperature, it gave a median 0.8 of the measured value, and 0.65 to 1.1 for eight in ten. About a quarter of those were measured as diffusivities, which we multiplied by our own heat capacities. For 19 oxide and nitride films the median was 0.8 too, but that range was 0.5 to 1.6, and it predicted the changes between one laboratory's films no better than assuming none. In–Zn and In–Ga–Zn oxides read 0.45 to 0.75, and no oxide of Hf or Zr could be checked. Other temperatures are nearly unchecked, and the cold values can be much lower still, as Si₃N₄'s was at 100 K.", "cautions": ["Some of these results are doubtful; see the notes after them."], "at_300_k_w_per_m_k": 1.15, "along_x_y_and_z_at_300_k_w_per_m_k": [1.23, 1.04, 1.19], "by_temperature_w_per_m_k": {"100 K": 0.473, "150 K": 0.722, "200 K": 0.909, "250 K": 1.05, "300 K": 1.15, "400 K": 1.3, "500 K": 1.39, "600 K": 1.45}, "notes_on_the_results": {"cautions": ["In this cell, some interpolated modes away from Γ are imaginary, and are left out.", "In this cell, halving or doubling the Gaussian changes the value at 100 K by 17%."]}}, "dielectric_response": {"method": "Perturbation theory in r²SCAN+rVV10 by our DFT code, on a shifted 2×2×2 mesh, with the ions' part from the harmonic modes at Γ. One soft mode can dominate that part in a cell.", "known_error": "These weren't themselves checked against measurements. In 356 oxide cells both constants were a median 2% above those of a method in VASP, whose static constant erred by about 25% against measured oxides. That one was 1.6 to 1.8 times too high for five of nine films with much La or Zr, and only 0.4 to 0.6 of the four highest measured constants, those of Nb₂O₅, SrTa₂O₆, LaLuO₃ and a bismuth borate.", "electronic_dielectric_constant": 3.17, "static_dielectric_constant": 6.8, "mean_born_charges_e": {"B": 2.08, "N": -2.18, "O": -1.88, "Si": 3.31}}, "run_times": ["r²SCAN+rVV10 relaxation, perturbation theory with a field and Allen–Feldman sums in our DFT code (99 atoms): 382 s on 16 vCPUs (AMD EPYC)."]}